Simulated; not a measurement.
{"formula": "CaAg(SeO3)2", "space_group": "C2/c", "property": "band gap and magnetic moments under pressure", "method": {"name": "r²SCAN, from cells of slightly less and more volume with the shape and atoms relaxed, at 0 K", "program": "dft", "known_error": "In our tests of r²SCAN on nine mostly stiff crystals without moments, the gap's dE/d ln V was on average 1.0 eV from the measured one and its dE/dP 7 meV per GPa, though a soft crystal's error per GPa can be many times that, and those tests say nothing of a magnet's slopes."}, "notes": ["The remaining notes are on the crystal's structure and ground state.", "r²SCAN can choose the wrong magnetic order, or give one to a crystal that really has none."], "caution": "Some of these results are doubtful; see the notes after them.", "structure": {"cell": {"a": 8.685, "b": 10.568, "c": 7.813, "beta": 123.03}, "sites": [["Ag", "4e", 0, 0.1061, 0.25], ["Ca", "4e", 0, 0.7414, 0.25], ["Se", "8f", 0.1954, 0.434, 0.2415], ["O", "8f", 0.0933, 0.121, 0.5649], ["O", "8f", 0.2036, 0.3611, 0.0553], ["O", "8f", 0.2282, 0.4115, 0.7028]], "relaxed_in": "r²SCAN", "starting_structure": "a calculated one from the Alexandria database"}, "values": {"gap_slope_with_pressure_meV_per_GPa": -1.4, "gap_slope_with_log_volume_eV": 0.05, "least_direct_gap_slope_with_log_volume_eV": -0.07, "log_moment_slope_with_log_volume": 0.04, "hydrostatic_bulk_modulus_GPa": 37.6}, "ground_state": {"method": "r²SCAN", "program": "dft", "energy_above_hull_meV_per_atom": 66, "band_gap_eV": 0.71, "magnetic_order": "antiferromagnetic"}, "notes_on_the_results": {"notes": ["With 2% less and more volume (steps of 0.02 in ln V), and the shape and atoms relaxed, in the same magnetic order, the pressure changes by +0.81 and −0.69 GPa, which is a bulk modulus of 37.6 GPa. Each 1% of volume changes a by 0.25%, b by 0.64% and c by 0.02%, and the angles too.", "The r²SCAN gap changes by −1 meV when squeezed and by +1 meV when stretched, so dE/d ln V is 0.05 eV and dE/dP is −1.4 meV per GPa.", "The least direct gap changes by +1 meV when squeezed and by −2 meV when stretched, so its dE/d ln V is −0.07 eV and its dE/dP is 1.9 meV per GPa.", "The integral of the spin density's size, which is 0.11 μB per atom, changes by −0.09% when squeezed and by +0.07% when stretched, so d ln m/d ln V is 0.04.", "A slope of under 1 eV in the volume is within the method's error, so even its sign is unsure.", "The remaining notes are on the crystal's structure and ground state.", "Without a U, the gap in r²SCAN of a compound with moments on an open d shell can be several times too narrow."]}, "run_times": {"this_property": ["r²SCAN relaxation in a fixed cell, 11 runs (40 atoms, 80 k-points, spin-polarised): from 94 s (4 steps) to 6.6 min (6 steps) on 16 vCPUs, summing to 34 min.", "r²SCAN single point with band energies, 3 runs (40 atoms, 80 k-points, spin-polarised): from 92 s (bands at 39 k-points) to 2.6 min (bands at 63 k-points) on 16 vCPUs, summing to 6.3 min.", "Together these used 11 vCPU-hours."]}}